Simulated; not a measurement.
{"formula": "Ca3NiP4", "space_group": "Immm", "property": "electric field gradients and quadrupole couplings", "method": {"name": "r²SCAN", "program": "our DFT code", "known_error": "In our tests on 74 crystals, 83 quadrupole couplings of various elements lay typically 10% from the measured ones, and within 25% four times in five, though small ones can be far off."}, "notes": ["The gradients are for atoms at rest. Vzz is the tensor's principal value of largest size. A coupling is the size of eQVzz/h, for the isotope's tabulated quadrupole moment Q (Stone, IAEA, INDC(NDS)-0833, 2021). A site's number counts its element's sites in the structure's order.", "The gradient at Ni is less sure than the known error says. In our repeats of gradients over 0.3 × 10²¹ V/m² that passed our other checks, our DFT code's and VASP's sizes differed by over a quarter at 17 of 48 sites of Ni and 12 of 44 of Ir, against 4% of all others."], "caution": "Some of these results are doubtful; see the notes after them.", "structure": {"cell": {"a": 4.421, "b": 5.256, "c": 14.339}, "sites": [["Ca", "2a", 0, 0, 0], ["Ca", "4j", 0.5, 0, 0.3084], ["Ni", "2c", 0.5, 0.5, 0], ["P", "8l", 0, 0.2867, 0.383]], "relaxed_in": "r²SCAN", "starting_structure": "a calculated one from the Alexandria database"}, "values": {"sites": {"Ca1": {"Vzz_1e21_V_per_m2": -0.93, "asymmetry": 0.81, "Vzz_axis": "along a", "isotope": "43Ca", "quadrupole_coupling_size_MHz": 0.919, "highest_NQR_line_MHz": 0.183}, "Ca2": {"Vzz_1e21_V_per_m2": 0.75, "asymmetry": 0.06, "Vzz_axis": "along c", "isotope": "43Ca", "quadrupole_coupling_size_MHz": 0.736, "highest_NQR_line_MHz": 0.158}, "Ni": {"Vzz_1e21_V_per_m2": -9.2, "asymmetry": 0.1, "isotope": "61Ni", "quadrupole_coupling_size_MHz": 36.0, "highest_NQR_line_MHz": 18.0}, "P": {"Vzz_1e21_V_per_m2": 9.36, "asymmetry": 0.58}}}, "ground_state": {"method": "r²SCAN", "program": "our DFT code", "energy_above_hull_meV_per_atom": 79, "magnetic_order": "none"}, "notes_on_the_results": {"notes": ["At Ni and P, a coarser mesh of k-points may change the gradient by up to a quarter, or by 0.04 × 10²¹ V/m² where it is small.", "Where the asymmetry is near 1, Vzz's sign and axis say little."]}, "run_times": {"this_property": ["Our DFT code, r²SCAN single point with electric field gradients, 2 runs (8 atoms): 9 s (1,125 k-points) and 17 s (2,560 k-points) on 16 vCPUs (AMD EPYC)."]}}